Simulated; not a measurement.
{"formula": "YAg2Zn9", "space_group": "R-3m", "property": "orbital make-up of the electronic states", "method": {"name": "r²SCAN, with Löwdin's projections of the states", "program": "our DFT code", "known_error": "In our tests on 61 crystals, our DFT code and VASP agreed within 0.05 eV on a centre and 1 point on a share nine times in ten, but another choice of orbitals often changes a share by 10 to 60% of itself, and typically moves a centre by 0.1 eV, or by 0.3 for an early metal's d and 0.7 for a metal's p."}, "notes": ["Our DFT code projects the states on free atoms' orbitals, made orthogonal by Löwdin's method, and our own script averages over energy, so counts and shares are approximate.", "A shell's centre is the mean energy of the middle 80% of its filled states, over all its element's atoms, and its marks are the means around their 10% and 90% points. Its count includes its share of the bonds, so a formally empty shell has one too.", "In our tests against measurement (in arXiv:1505.05245 and arXiv:2007.11150), r²SCAN put the d states of Zn and Cd 1.6 to 3.2 eV too high.", "Energies are from the Fermi level, and states are counted down to −12 eV, or −17 for Y 4d and Zn 3d. A shell may have gaps between its marks, so its centre is a mean and needn't be a level. Weight in a distant band can pull a mark far out, and the centre too.", "Densities of states are of both spins, and are converged to about 5%, except beside narrow peaks and in dips. Those at the Fermi level are averaged over about 0.1 eV, so beside a steep edge they take in its tail.", "The d shell of Y is wide enough to take in part of the neighbours' states, so its weight in the filled states and at the Fermi level can be too high."], "caution": "Some of these results are doubtful; see the notes after them.", "structure": {"cell": {"a": 5.155, "c": 24.656}, "sites": [["Y", "3a", 0, 0, 0], ["Ag", "6c", 0, 0, 0.1376], ["Zn", "3b", 0, 0, 0.5], ["Zn", "6c", 0, 0, 0.3334], ["Zn", "18h", 0.1641, 0.8359, 0.2472]], "relaxed_in": "r²SCAN", "starting_structure": "a calculated one from the Alexandria database"}, "values": {"filled_shells": {"Y 4d": {"electrons_per_atom": 2.9, "centre_eV": -2.67, "lower_mark_eV": -7.4, "upper_mark_eV": -0.5}, "Ag 4d": {"electrons_per_atom": 9.9, "centre_eV": -5.01, "lower_mark_eV": -5.9, "upper_mark_eV": -4.2}, "Zn 3d": {"electrons_per_atom": 10.0, "centre_eV": -7.99, "lower_mark_eV": -8.6, "upper_mark_eV": -7.4}}, "states_at_the_fermi_level_per_eV_per_atom": 0.2, "mean_states_per_eV_per_atom_in_ranges_from_the_fermi_level": {"−1.5 to 0 eV": 0.29, "−0.3 to 0 eV": 0.22, "0 to 0.3 eV": 0.21, "0 to 1.5 eV": 0.3}, "shares_at_the_fermi_level_percent": {"Y 4d": 28, "Ag 4d": 3, "Zn 3d": 2, "the rest": 66}, "states_at_the_fermi_level_per_eV_per_atom_of_its_element": {"Y 4d": 0.68, "Ag 4d": 0.039, "Zn 3d": 0.006}}, "ground_state": {"method": "r²SCAN", "program": "our DFT code", "energy_above_hull_meV_per_atom": 46, "magnetic_order": "none"}, "notes_on_the_results": {"notes": ["Within 1.5 eV of the Fermi level the density of states, per eV and atom and averaged over about 0.1 eV, is highest (0.52) at +1.00 eV. It stays above half of that from +0.68 to +1.48 eV. Within 1.5 eV of the Fermi level it is lowest (0.19) at −0.55 eV.", "The rest of the states lies in shells that aren't named, such as most elements' outer s, or in no orbital, as between the atoms. At the Fermi level it is so large that the named shells are a poor description. Most metals' empty p shells aren't projected on, so their neighbours' counts and shares take in part of that weight."]}, "run_times": {"this_property": ["Our DFT code, r²SCAN single point with density of states (12 atoms, 8×8×8 k-mesh, 15×15×15 k-mesh for the density of states): 47 s on 16 vCPUs (Intel Xeon)."]}}